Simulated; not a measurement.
{"formula": "La4Ir6O19", "space_group": "I23", "property": "band gap and magnetic moments under pressure", "method": {"name": "r²SCAN, from cells of slightly less and more volume with the shape and atoms relaxed, at 0 K", "program": "dft", "known_error": "In our tests of r²SCAN on nine mostly stiff crystals without moments, the gap's dE/d ln V was on average 1.0 eV from the measured one and its dE/dP 7 meV per GPa, though a soft crystal's error per GPa can be many times that, and those tests say nothing of a magnet's slopes."}, "notes": ["The remaining notes are on the crystal's structure and ground state.", "With spin–orbit coupling a gap in r²SCAN is usually too narrow, so it needn't be nearer the real one than the gap without.", "The magnetic orders were compared without spin–orbit coupling, which is strong on Ir, and can change which is lowest.", "r²SCAN can choose the wrong magnetic order, or give one to a crystal that really has none."], "caution": "Some of these results are doubtful; see the notes after them.", "structure": {"cell": {"a": 9.064}, "sites": [["La", "8c", 0.158, 0.158, 0.158], ["Ir", "12e", 0.1483, 0.5, 0], ["O", "2a", 0, 0, 0], ["O", "12d", 0.3313, 0, 0], ["O", "24f", 0.0214, 0.2849, 0.6651]], "relaxed_in": "r²SCAN", "starting_structure": "a calculated one from the Alexandria database"}, "values": {"gap_slope_with_pressure_meV_per_GPa": -10.5, "gap_slope_with_log_volume_eV": 1.44, "least_direct_gap_slope_with_log_volume_eV": 2.23, "log_moment_slope_with_log_volume": 0.34, "hydrostatic_bulk_modulus_GPa": 137}, "ground_state": {"method": "r²SCAN", "program": "dft", "energy_above_hull_meV_per_atom": 19, "band_gap_eV": 0.15, "band_gap_with_spin_orbit_eV": 0.0, "magnetic_order": "ferrimagnetic"}, "notes_on_the_results": {"notes": ["With 1% less and more volume (steps of 0.01 in ln V), and the shape and atoms relaxed, in the same magnetic order, the pressure changes by +1.40 and −1.35 GPa, which is a bulk modulus of 137 GPa.", "The r²SCAN gap changes by −14 meV when squeezed and by +15 meV when stretched, so dE/d ln V is 1.44 eV and dE/dP is −10.5 meV per GPa.", "The least direct gap changes by −23 meV when squeezed and by +21 meV when stretched, so its dE/d ln V is 2.23 eV and its dE/dP is −16.3 meV per GPa.", "The integral of the spin density's size, which is 0.23 μB per atom, changes by −0.37% when squeezed and by +0.31% when stretched, so d ln m/d ln V is 0.34. The net moment doesn't change.", "Spin–orbit coupling closes the gap in r²SCAN, so these values, which leave it out, may be far off.", "The remaining notes are on the crystal's structure and ground state.", "Against the structure on which the magnetic orders were first compared, the lowest one's relaxation shifts atoms by up to 0.08 Å.", "Without a U, the gap in r²SCAN of a compound with moments on an open d shell can be several times too narrow."]}, "run_times": {"this_property": ["r²SCAN relaxation in a fixed cell, 6 runs (29 atoms, 96 k-points, spin-polarised): from 53 s (2 steps) to 1.8 min (5 steps) on 16 vCPUs (AMD EPYC), summing to 8.7 min.", "r²SCAN single point with band energies, 3 runs (29 atoms, 96 k-points, bands at 74 k-points, spin-polarised): 56 to 72 s each on 16 vCPUs (AMD EPYC), summing to 3.3 min.", "Together these used 3.2 vCPU-hours."]}}